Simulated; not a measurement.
{"formula": "Ti5Ru4Ir", "space_group": "P4/mmm", "property": "orbital make-up of the electronic states", "method": {"name": "r²SCAN, with Löwdin's projections of the states", "program": "our DFT code", "known_error": "In our tests on 61 crystals, our DFT code and VASP agreed within 0.05 eV on a centre and 1 point on a share nine times in ten, but another choice of orbitals often changes a share by 10 to 60% of itself, and typically moves a centre by 0.1 eV, or by 0.3 for an early metal's d and 0.7 for a metal's p."}, "notes": ["Our DFT code projects the states on free atoms' orbitals, made orthogonal by Löwdin's method, and our own script averages over energy, so counts and shares are approximate.", "A shell's centre is the mean energy of the middle 80% of its filled states, over all its element's atoms, and its marks are the means around their 10% and 90% points. Its count includes its share of the bonds, so a formally empty shell has one too.", "Energies are from the Fermi level, and states are counted down to −12 eV, or −17 for Ti 3d. A shell may have gaps between its marks, so its centre is a mean and needn't be a level. Weight in a distant band can pull a mark far out, and the centre too.", "Densities of states are of both spins, and are converged to about 5%, except beside narrow peaks and in dips. Those at the Fermi level are averaged over about 0.1 eV, so beside a steep edge they take in its tail.", "The rest of the states lies in shells that aren't named, such as most elements' outer s, or in no orbital, as between the atoms. Most metals' empty p shells aren't projected on, so their neighbours' counts and shares take in part of that weight.", "These states are calculated without spin–orbit coupling, which would split Ir 5d."], "caution": "The crystal's structure or ground state is in some doubt; see the notes after the results.", "values": {"filled_shells": {"Ti 3d": {"electrons_per_atom": 2.8, "centre_eV": -3.05, "lower_mark_eV": -5.0, "upper_mark_eV": -1.0}, "Ru 4d": {"electrons_per_atom": 7.4, "centre_eV": -3.28, "lower_mark_eV": -4.8, "upper_mark_eV": -1.8}, "Ir 5d": {"electrons_per_atom": 8.0, "centre_eV": -4.15, "lower_mark_eV": -5.7, "upper_mark_eV": -2.3}}, "states_at_the_fermi_level_per_eV_per_atom": 0.35, "mean_states_per_eV_per_atom_in_ranges_from_the_fermi_level": {"−1.5 to 0 eV": 0.33, "−0.3 to 0 eV": 0.28, "0 to 0.3 eV": 0.52, "0 to 1.5 eV": 1.62}, "shares_at_the_fermi_level_percent": {"Ti 3d": 56, "Ir 5d": 17, "Ru 4d": 15, "the rest": 12}, "states_at_the_fermi_level_per_eV_per_atom_of_its_element": {"Ti 3d": 0.4, "Ru 4d": 0.13, "Ir 5d": 0.61}}, "structure": {"cell": {"a": 3.075, "c": 15.322}, "sites": [["Ti", "1a", 0, 0, 0], ["Ti", "2g", 0, 0, 0.1986], ["Ti", "2g", 0, 0, 0.3969], ["Ru", "2h", 0.5, 0.5, 0.1], ["Ru", "2h", 0.5, 0.5, 0.3], ["Ir", "1d", 0.5, 0.5, 0.5]], "relaxed_in": "r²SCAN", "starting_structure": "a calculated one from the Alexandria database"}, "ground_state": {"method": "r²SCAN", "program": "our DFT code", "energy_above_hull_meV_per_atom": 15, "magnetic_order": "ferromagnetic", "kind_of_order_is_decided_in_this_method": false}, "notes_on_the_results": {"notes": ["Within 1.5 eV of the Fermi level the density of states, per eV and atom and averaged over about 0.1 eV, is highest (2.43) at +0.95 eV. Within 1.5 eV of the Fermi level it is lowest (0.22) at −0.40 eV.", "The remaining notes are on the crystal's structure and ground state.", "The magnetic order is undecided, since the lowest states are too close to rank with confidence. DFT often gives a metal weak moments that the real one lacks, so this one's may not be real.", "The moments vanish in a run with spin–orbit coupling, so the magnetic order that is given may exist only without it."]}, "run_times": {"this_property": ["Our DFT code, r²SCAN single point with density of states (10 atoms, 432 k-points, 2,205-point k-mesh for the density of states, spin-polarised): 36 s on 16 vCPUs (AMD EPYC)."]}}